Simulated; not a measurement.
{"formula": "FrNaSO4", "space_group": "P2_1/m", "property": "band gap", "method": {"name": "HSE06, without phonons or spin–orbit coupling, but for the values that name the coupling", "program": "dft"}, "notes": ["The change that spin–orbit coupling makes to the gap is from HSE06 made self-consistent with it.", "Coordinates of k are in the reciprocal axes of the conventional cell.", "The remaining notes are on the crystal's structure and ground state.", "Nearly all the compounds of Fr from which the hull is built are copies of like elements' compounds, so a missing competing phase is likelier than usual."], "values": {"band_gap_eV": 6.36, "gap_type": "indirect", "valence_top_at": "zone-boundary point k = (0, 0, 0.5)", "conduction_bottom_at": "Γ", "least_direct_gap_eV": 6.43, "least_direct_gap_at": "Γ", "band_gap_with_spin_orbit_eV": 6.35, "least_direct_gap_with_spin_orbit_eV": 6.41}, "structure": {"cell": {"a": 5.411, "b": 5.571, "c": 8.376, "beta": 93.61}, "sites": [["Fr", "2e", 0.2492, 0.25, 0.1338], ["Na", "2e", 0.7976, 0.25, 0.4606], ["S", "2e", 0.3239, 0.25, 0.6828], ["O", "2e", 0.2306, 0.25, 0.5112], ["O", "2e", 0.5984, 0.25, 0.6938], ["O", "4f", 0.233, 0.0307, 0.7608]], "relaxed_in": "r²SCAN", "starting_structure": "a guess, made by putting other elements into another crystal's structure, with its cell estimated from like compounds, by learned potentials and a fit to DFT's volumes"}, "ground_state": {"method": "r²SCAN", "program": "dft", "energy_above_hull_meV_per_atom": 15, "band_gap_eV": 5.32, "band_gap_with_spin_orbit_eV": 5.33, "magnetic_order": "none"}, "notes_on_the_results": {"on_the_method": {"known_error": "In our tests on 19 crystals other than halides to which it gave over 6 eV, HSE06 missed the measured gap, mostly an edge of absorption, by 0.65 eV on average, and was usually too narrow."}}, "run_times": {"this_property": ["HSE06 single point with band energies, 2 runs (14 atoms): 7 s (18 k-points, bands at 1 k-point) and 21 s (24 k-points, bands at 4 k-points) on 16 vCPUs.", "HSE06+SOC single point with band energies (14 atoms, 18 k-points, bands at 1 k-point): 5.1 min on 32 vCPUs (Intel Xeon).", "Together these used 2.9 vCPU-hours."]}}